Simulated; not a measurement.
{"formula": "CaMgSi2O6", "space_group": "C2/c", "property": "point defect", "of": {"defect": "O vacancy", "site": ["O", "8f", 0.1272, 0.096, 0.6861]}, "method": {"name": "HSE06 supercell at one k-point, with the atoms held where r²SCAN left them after a search in PBEsol, and corrected for its size", "program": "VASP 6.6.1, with our DFT code for the band gap and the permittivities, and pydefect 0.10.1 for the correction", "known_error": "Seven anion vacancies' levels were 0.5 eV from measured ones on average."}, "notes": ["Only the nearest neighbours are listed, so longer bonds may be left out.", "The remaining notes are on the crystal's structure and ground state.", "The gap in r²SCAN is typically 20 to 30% too narrow, by our tests."], "caution": "Some of these results are doubtful; see the notes after them.", "structure": {"cell": {"a": 10.012, "b": 9.699, "c": 5.505, "beta": 110.84}, "sites": [["Ca", "4e", 0, 0.107, 0.25], ["Mg", "4e", 0, 0.7601, 0.25], ["Si", "8f", 0.1996, 0.417, 0.1987], ["O", "8f", 0.1143, 0.2751, 0.1114], ["O", "8f", 0.1272, 0.096, 0.6861], ["O", "8f", 0.1547, 0.4882, 0.4315]], "relaxed_in": "r²SCAN", "starting_structure": "a calculated one from the Materials Project"}, "values": {"host_band_gap_eV": 6.5, "stable_charges": [2, 0], "further_charges_may_be_stable": true, "transition_levels": [{"charges": "+2/0", "above_valence_band_eV": 3.69, "below_conduction_band_eV": 2.81}]}, "ground_state": {"method": "r²SCAN", "program": "our DFT code", "energy_above_hull_meV_per_atom": 80, "magnetic_order": "none"}, "notes_on_the_results": {"notes": ["Charges from +2 to 0 were calculated, in a supercell of 60 atoms whose images lie 9.6 Å apart. There, at one mean-value k-point, away from Γ, VASP relaxed eight defect structures with PBEsol, and then, with r²SCAN, the best at each charge that the defect held. A relaxation stops, often at its first step in the second functional, once it is predicted to gain under 4 meV more in the first or 8 meV in the second, and that gain is counted. One that runs out of steps may have up to 50 meV left. The size correction (after Kumagai and Oba) uses a static permittivity of 6.0 to 7.0 by axis. Of three sites it is on the one that is lowest at a charge of +2, by 0.78 and 0.90 eV in PBEsol. Its other charges were started only there, and on another site its levels may differ.", "VASP then ran HSE06 on three of the defect's structures and on the perfect cell, with the atoms held. Those are the states that were stable in r²SCAN or might become so, and the hybrid hasn't tested any other charge. The valence-band top is the perfect cell's highest level, moved by r²SCAN's step from its k-point to the true top, and the gap of 6.5 eV is HSE06's by our DFT code.", "As the Fermi level rises through the gap, the defect's charge goes from +2 to 0. (+2/0) lies 3.69 eV above the valence-band top and 2.81 eV below the conduction-band bottom. It takes more than one electron at once (negative U), and there the charge +1 lies 0.30 eV higher. No negative state was found to be stable in the gap.", "Counting from the valence-band top, the study from r²SCAN's energies, in the same gap, has (+2/0) at 3.68 eV.", "At a charge of +2, one Si atom nearby moves 1.2 Å away from the site, and then has 4 O at 1.57 to 1.83 Å. At a charge of 0, its nearest Si (at first 1.63 Å away) moves about 0.25 Å inwards.", "No run was made at a negative charge, since the search stops where PBEsol shows no level of the defect's own for more electrons, so such a state isn't ruled out.", "HSE06 often makes so wide a gap too narrow, by a few tenths of an eV or, in the widest, by over 2 eV, so levels may lie further from one edge or both than is given, and one just inside the true gap may be missed.", "The remaining notes are on the crystal's structure and ground state.", "The crystal lies 80 meV per atom above another structure of this formula, a measured one (COD 1000007) in space group C2/c too but with its atoms arranged differently."]}, "run_times": {"this_property": ["Our DFT code, r²SCAN single point (20 atoms, 36 k-points): 12 s on 4 vCPUs (AMD EPYC).", "Our DFT code, HSE06 single point with band energies (20 atoms, 24 k-points, bands at 1 k-point): 49 s on 16 vCPUs (AMD EPYC).", "Our DFT code, r²SCAN single point with band energies (20 atoms, 75 k-points, bands at 4 k-points): 17 s on 4 vCPUs (AMD EPYC).", "Our DFT code, r²SCAN DFPT Γ-point phonons, permittivity and Born charges with their ground state (20 atoms, 36 k-points, further k-points of its own for the field's response): 26 s on 16 vCPUs (AMD EPYC).", "pydefect, finite-size charge corrections, 10 runs: 1 to 3 s each on 4 vCPUs (AMD EPYC), summing to 24 s.", "Its runs, timed or not, include those on the perfect crystal, and the semilocal search for the defect's structures."]}}